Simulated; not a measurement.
{"formula": "SiC", "space_group": "P6_3mc", "property": "surface energy and band edges", "of": {"face": "(1 0 -1 1)", "terminations": ["C, with Si at 0.59 Å and Si at 0.80 Å beneath it as cut", "Si, with C at 0.59 Å and C at 0.81 Å beneath it as cut"]}, "method": {"name": "r²SCAN on a slab", "program": "our DFT code"}, "notes": ["The cut breaks 15.6 Si–C (1.88 to 1.89 Å) bonds per nm², for the two new faces together.", "The slab's two sides differ, so its energy and stress are their means, and any pair of numbers is in the order of the terminations.", "The slab is bare and stoichiometric. A learned potential (PET-OMat) chose its cut.", "The remaining notes are on the crystal's structure and ground state.", "A crystal with this formula and space group has been made, but this one began from another, predicted structure, and needn't have the same arrangement of atoms.", "The gap in r²SCAN is typically 20 to 30% too narrow, by our tests."], "caution": "Some of these results are doubtful; see the notes after them.", "values": {"mean_surface_energy_J_per_m2": null, "ionisation_energy_eV": null, "electron_affinity_eV": null}, "structure": {"cell": {"a": 3.078, "c": 10.076}, "sites": [["Si", "2a", 0, 0, 0], ["Si", "2b", "1/3", "2/3", 0.25], ["C", "2a", 0, 0, 0.1874], ["C", "2b", "1/3", "2/3", 0.4381]], "relaxed_in": "r²SCAN", "starting_structure": "a calculated one from the Alexandria database", "slab": {"atoms": 48, "thickness_A": 15.5, "surface_cell": {"a": 3.08, "b": 10.54, "gamma": 81.6}}}, "ground_state": {"method": "r²SCAN", "program": "our DFT code", "energy_above_hull_meV_per_atom": 0, "magnetic_order": "none"}, "notes_on_the_results": {"notes": ["As cut, the slab has an electric field inside, from a polar cut or from charge that passes between its sides, and it wasn't relaxed. Another termination of this face needn't have one. Such a field tilts a slab's levels, and makes its energy depend on its thickness. So its figures are unreliable, and none is given as a value.", "The remaining notes are on the crystal's structure and ground state.", "Another structure of this formula is level with the crystal within the error of its estimate. The estimate rests on a stored DFT result in VASP's r²SCAN, shifted by a fit to the scale of our DFT code's r²SCAN. Only the shift depends on a structure that a learned potential relaxed."], "on_the_method": {"known_error": "None applies, since it gives no value."}}, "run_times": {"this_property": ["The learned potential PET-OMat, first guess at the structure, which DFT may not use (8 atoms): 12 s on 4 vCPUs (AMD EPYC).", "The learned potential PET-OMat, screening and relaxations of candidate slabs, 5 runs (at most 128 atoms): from 30 s (1 face) to 6.2 min (14 faces) on 16 vCPUs (AMD EPYC), summing to 11 min.", "Our DFT code, r²SCAN relaxation in a fixed cell, 4 runs (cell with vacuum): from 32 s (32 atoms, 12 k-points, 5 steps) to 71 s (88 atoms, 8 k-points, 4 steps) on 16 vCPUs (AMD EPYC), summing to 3.1 min.", "Our DFT code, r²SCAN single point, 14 runs: from 1 s (8 atoms, 147 k-points) to 68 s (8 atoms, 2,808 k-points) on 4 vCPUs (AMD EPYC), summing to 4.0 min.", "Our DFT code, r²SCAN single point, 12 runs: from 12 s (24 atoms, 324 k-points, cell with vacuum) to 5.8 min (96 atoms, 54 k-points, cell with vacuum) on 16 vCPUs (AMD EPYC), summing to 17 min.", "Our DFT code, r²SCAN single point with band energies, 2 runs (cell with vacuum): 69 s (48 atoms, 30 k-points, bands at 23 k-points) and 73 s (88 atoms, 8 k-points, bands at 18 k-points) on 16 vCPUs.", "Our DFT code, r²SCAN single point with band energies, 2 runs (8 atoms, bands at 1 k-point): 2 s (192 k-points) and 2 s (98 k-points) on 4 vCPUs (AMD EPYC).", "Our DFT code, HSE06 single point, 3 runs: from 10 s (8 atoms, 192 k-points) to 6.9 min (56 atoms, 6 k-points, cell with vacuum) on 16 vCPUs, summing to 10 min.", "Together these used 12 vCPU-hours.", "These runs were for 7 cuts of its faces together."]}}